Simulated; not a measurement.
{"formula": "ScPd2Ge3", "space_group": "I4/mmm", "property": "optical response and colour of a metal", "method": {"name": "r²SCAN", "program": "dft", "known_error": "In our tests on 21 metals, its reflectance near 633 nm missed the measured one by 4 percentage points in the median, but by 19 to 28 in copper, TiN and AuAl₂, and in an earlier test by 38 in VN."}, "notes": ["The spectrum is that of independent particles, without local fields or spin–orbit coupling. The free electrons' damping isn't calculated, but taken as 0.1 eV. The transitions between bands are smeared by 0.1 eV, and their lifetimes, which would smooth peaks and dips, are left out.", "A reflectance is a flat surface's at normal incidence, and the colour is that of its mirror reflection in daylight. They and ε are means over polarisations. The film is free-standing and has that mean ε, and the sunlight is AM1.5G. The sphere is far smaller than the wavelength, and a value for a range is a mean over photon energy.", "The lowest plasmon is taken as the first energy at which ε₁ rises through zero with an ε₂ under 2, or under 5 if that zero is sharp. The strongest peak of energy loss can lie far higher. Over 8 eV ε₁ often grazes zero, so the plasmon can be many eV wide, and another zero could have counted. Its energy hasn't been tested against measurement."], "structure": {"cell": {"a": 4.027, "c": 26.193}, "sites": [["Sc", "4e", 0, 0, 0.155], ["Pd", "4d", 0, 0.5, 0.25], ["Pd", "4e", 0, 0, 0.399], ["Ge", "4e", 0, 0, 0.3081], ["Ge", "8g", 0, 0.5, 0.0474]], "relaxed_in": "r²SCAN", "starting_structure": "a guess, made by putting other elements into a structure that a learned potential had relaxed, and scaling its cell"}, "values": {"unscreened_plasma_energy_of_free_electrons_eV": 3.63, "least_unscreened_plasma_energy_over_polarisations_eV": 1.68, "polarisation_of_plasmon_and_onset": "across c", "lowest_plasmon_eV": 15.45, "interband_onset_eV": null, "reflectance_percent": {"450 nm": 56, "550 nm": 61, "633 nm": 63, "650 nm": 64}, "permittivity_at_633_nm": {"ε1": -6.7, "ε2": 26}, "interband_ε2": {"0.5 eV": 84, "0.75 eV": 38, "1 eV": 29, "1.25 eV": 34, "1.5 eV": 35, "2 eV": 25, "3 eV": 13, "5 eV": 6.5}, "plasmonic_quality_−ε1/ε2_at_633_nm": 0.26, "colour_CIELAB": {"L*": 82, "a*": -1, "b*": 5, "C*": 5}, "sunlight_absorbed_by_an_opaque_piece_percent": 38, "daylight_through_a_10_nm_film_percent": 19, "width_of_hyperbolic_range_eV": 0.0, "absorption_of_a_small_sphere_in_water_um2_per_um3": {"400 to 700 nm": 15, "700 to 1350 nm": 4.2}, "mean_interband_ε2_from_800_to_2500_nm": 39}, "ground_state": {"method": "r²SCAN", "program": "dft", "energy_above_hull_meV_per_atom": 128, "magnetic_order": "none"}, "notes_on_the_results": {"notes": ["The free electrons' plasma energy is 3.63 eV (4.3 across c and 1.7 along c). The plasmon is given for light polarised across c, where the crystal conducts best. That polarisation's ε₁ first rises through zero at 1.04 eV, but with an ε₂ of 23 that is too damped to count as a plasmon. The lowest zero that is sharp, or has little loss, is the plasmon at 15.45 eV.", "Up to 8 eV, the mean ε₂ of the transitions between bands has a local peak of 7.7 at 5.7 eV. For light polarised across c, the ε₂ of the transitions between bands is already over 1 at 0.3 eV, the lowest energy that is looked at, so no onset is given. A clear window, in which it stays under 1 just above the plasmon, is looked for only where the plasmon lies under 5 eV.", "Between 0.5 and 5 eV, a small sphere of it in water absorbs with its most prominent peak at 4.68 eV, where its cross-section for each volume is 73 μm² per μm³ and ε is −1.2 + 5.9i for the polarisation that absorbs most. The sphere's plasmon needs ε₁ near −3.5 and a small ε₂.", "From 0.3 eV, the lowest energy that is looked at, to 1.04 eV, ε₁ is negative for one polarisation and positive for another, and that is the widest of several such stretches. But to count as hyperbolic it has to be larger in size than ε₂ in both, and no such range is 0.05 eV wide. Within that stretch it comes nearest at 0.30 eV, where ε is −130 + 149i across c and 59 + 113i along c."]}, "run_times": {"this_property": ["r²SCAN single point with independent-particle optics (12 atoms, 288 k-points, 185 bands, k·p interpolation between the k-points): 2.4 min on 4 vCPUs (AMD EPYC)."]}}